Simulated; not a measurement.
{"formula": "Pa2CH2", "space_group": "P-3m1", "property": "electric field gradients and quadrupole couplings", "method": {"name": "r²SCAN", "program": "dft", "known_error": "In our tests on 74 crystals, 83 quadrupole couplings of various elements lay typically 10% from the measured ones, and within 25% four times in five, though small ones can be far off."}, "notes": ["The gradients are for atoms at rest. Vzz is the tensor's principal value of largest size. A coupling is the size of eQVzz/h, for the isotope's tabulated quadrupole moment Q (Stone, IAEA, INDC(NDS)-0833, 2021).", "Spin–orbit coupling is left out, which can move the gradients at and beside Pa. In our tests it moved some heavy elements' by next to nothing, and Bi's in Bi₂Se₃ by over half.", "Our tests had no ²H. Where water or a CH₃, NH₃ or NH₄ group turns, a measured coupling is an average, and can be far smaller.", "The remaining notes are on the crystal's structure and ground state.", "Few compounds of Pa have been made, so a missing competing phase is likelier than usual.", "DFT can miss strong correlation in the 5f bands of protactinium, so the real states at the Fermi level may be quite different."], "caution": "Some of these results are doubtful; see the notes after them.", "values": {"sites": {"Pa": {"Vzz_1e21_V_per_m2": null}, "C": {"Vzz_1e21_V_per_m2": -0.15, "asymmetry": 0.0}, "H": {"Vzz_1e21_V_per_m2": 0.04}}}, "structure": {"cell": {"a": 3.575, "c": 6.189}, "sites": [["Pa", "2d", "1/3", "2/3", 0.2279], ["C", "1a", 0, 0, 0], ["H", "2d", "1/3", "2/3", 0.6064]], "relaxed_in": "r²SCAN", "starting_structure": "a guess, made by putting other elements into another crystal's structure, and relaxing or resizing it with learned potentials"}, "ground_state": {"method": "r²SCAN", "program": "dft", "energy_above_hull_meV_per_atom": 0, "magnetic_order": "none"}, "notes_on_the_results": {"notes": ["In 10²¹ V/m², Vzz comes out as −2.74 (asymmetry 0.00) at Pa. That isn't given as a value, since the f shell may be partly filled, and this calculation can't be relied on for which of its orbitals are filled.", "At C, a coarser mesh of k-points may change the gradient by up to a quarter, or by 0.04 × 10²¹ V/m² where it is small.", "At H the asymmetry comes out as 0.00, with Vzz along c (towards a neighbouring Pa), and 2H's coupling and highest NQR line as 0.0025 and 0.0019 MHz. Only Vzz is given as a value, and it shows only that the gradient is near zero, since in a metal so small a one may be mostly the k-mesh's noise."]}, "run_times": {"this_property": ["r²SCAN single point with electric field gradients (5 atoms, 6,591 k-points): 39 s on 16 vCPUs (Intel Xeon).", "r²SCAN single point with electric field gradients (5 atoms, 3,564 k-points): 36 s on 4 vCPUs (Intel Xeon).", "Together these used 13 vCPU-minutes."]}}